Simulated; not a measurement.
{"formula": "BaPd3Ag2", "space_group": "P6/mmm", "property": "phonon-limited electrical resistivity", "method": {"name": "Harmonic phonons and their coupling to the electrons by linear response in r²SCAN, without spin–orbit coupling, and then the Boltzmann equation, whose result our own script scales to the converged plasma energy", "program": "dft", "known_error": "In our tests it gave 0.35 to 1.6 times the measured resistivities of 37 compounds, and typically 0.85 times."}, "notes": ["The mesh of phonons stands for a supercell 11 Å wide. The electrons' smearing of 0.4 eV, with which the phonons were calculated, can hide a weak charge-density wave. For the sums over the Fermi surface, the phonons and their coupling were interpolated onto a much denser mesh.", "The resistivity that is given without an axis is the inverse of the conductivity's mean over directions, the mean free path is a mean too, and the plasma energy a root mean square.", "In our tests on 20 superconductors, λ in r²SCAN was typically 1.5 times the value inferred from experiment."], "caution": "Some of these results are doubtful; see the notes after them.", "values": {"resistivity_300K_microohm_cm": 15, "resistivity_by_axis_300K_microohm_cm": {"a": 20, "c": 9.9}, "resistivity_rise_300K_percent_per_K": 0.34, "resistivity_77K_microohm_cm": 3.2, "resistivity_of_8nm_wire_along_best_of_three_axes_300K_microohm_cm": 37, "current_weighted_mean_free_path_300K_nm": 19, "drude_lifetime_300K_fs": 24, "electronic_thermal_conductivity_by_wiedemann_franz_300K_W_per_m_K": 50, "plasma_energy_eV": 3.7, "plasma_energy_by_axis_eV": {"a": 3.5, "c": 4.2}, "root_mean_square_fermi_speed_1e6_m_per_s": 0.58, "states_of_both_spins_at_fermi_level_per_eV_per_atom": 0.32, "electron_phonon_coupling_lambda": 0.21, "transport_electron_phonon_coupling": 0.19, "phonon_energy_below_which_half_of_the_transport_coupling_lies_meV": 7.8, "phonon_energy_below_which_half_of_the_resistivity_at_77K_lies_meV": 7.6}, "structure": {"cell": {"a": 5.662, "c": 4.419}, "sites": [["Ba", "1a", 0, 0, 0], ["Pd", "3g", 0.5, 0, 0.5], ["Ag", "2c", "1/3", "2/3", 0]], "relaxed_in": "r²SCAN", "starting_structure": "a calculated one from the Alexandria database"}, "ground_state": {"method": "r²SCAN", "program": "dft", "energy_above_hull_meV_per_atom": 4, "magnetic_order": "none"}, "notes_on_the_results": {"notes": ["In μΩ cm, the resistivity is 1207 times the transport coupling, λ_tr, over the square of the plasma energy in eV, times 0.99 for how fully 300 K excites the phonons, and times 0.91 for the rest: the current favours the states that scatter least, and the bands change within kT of the Fermi level. The rise with temperature and the value at 77 K are by Ziman's formula, which at 77 K lay 10 to 80% above the full Boltzmann equation in our tests.", "The wire is a square one along c, the best of three directions at right angles, whose walls scatter every electron diffusely. Wires in other directions may differ: in our two tests on cubic metals, they gave up to 7% more in NiAl, and about twice as much in ReO₃.", "The mean free path isn't scaled to the converged plasma energy, and its convergence with the mesh for the Fermi surface wasn't checked. With an eighth of the points on the mesh for the Fermi surface, the resistivity comes out within 1%, and changes by up to 4% along single directions, and the wire's differs by 1%. The full mesh's density of states is within 3% of the converged one. The phonons' own mesh wasn't refined. At q = (0, 0, 0.5) and q = (0.5, 0, 0.5) in the reciprocal axes of the cell that is given, where a distortion would double the primitive cell, the phonons are merely interpolated, so an instability there could be missed."]}, "run_times": {"this_property": ["r²SCAN single point, 2 runs (6 atoms): 6 s (80 k-points) and 13 s (891 k-points) on 4 vCPUs (Intel Xeon).", "r²SCAN relaxation (6 atoms, 441 k-points, 2 steps): 11 s on 4 vCPUs (Intel Xeon).", "r²SCAN DFPT electron–phonon coupling with its ground state, Boltzmann resistivity and Eliashberg equations (6 atoms, 324 k-points, 12-point q-mesh, 6,144-point fine k- and q-mesh): 5.2 min on 16 vCPUs (AMD EPYC).", "Together these used 85 vCPU-minutes."]}}